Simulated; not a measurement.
{"formula": "Tb", "space_group": "P6_3/mmc", "property": "relaxed structure and ground state", "method": {"name": "revPBE+D3", "program": "our DFT code", "in_general": "The crystal is relaxed with density functional theory in our DFT code, a plane-wave PAW code, using revPBE+D3, with spin. That is revPBE, a GGA functional, with the D3(BJ) correction for dispersion forces. DFT starts from a learned potential's guess (PET-MAD or PET-OMat) where that lies near the starting structure, and from the starting structure too where the guess goes far. A few collinear magnetic orders are tried wherever a moment survives, and the relaxation keeps the starting symmetry unless such an order lowers it. All this is at 0 K, for perfectly ordered crystals, without zero-point energy, spin–orbit coupling or a Hubbard U.", "caveats": ["Holding 4f in the core can leave false steps in formation energy against La and Lu, which keep it in the valence. We haven't measured them in revPBE+D3. A frozen 4f shell overstates the lanthanides' contraction. In our r²SCAN tests against measured cells, insulators' volumes were typically 2% too large with Pr or Nd and 1 to 2% too small with Dy to Tm, against 0.5% too large with Y, La or Lu.", "Our PAW files hold the 4f electrons of Tb in the core, as those of a trivalent ion, so its 4f moments and levels are left out unless a method treats that shell by name."]}, "notes": ["Tb is calculated as trivalent, with its 4f electrons held in the core, so their moment and levels are left out. Its PAW file is pslibrary's, regenerated by Quantum ESPRESSO 7.5's atomic code with an added f projector that was set by agreement with VASP.", "Holding 4f in the core can leave false steps in formation energy against La and Lu, which keep it in the valence. We haven't measured them in revPBE+D3. A frozen 4f shell overstates the lanthanides' contraction. In our r²SCAN tests against measured cells, insulators' volumes were typically 2% too large with Pr or Nd and 1 to 2% too small with Dy to Tm, against 0.5% too large with Y, La or Lu."], "structure": {"cell": {"a": 3.569, "c": 5.6}, "sites": [["Tb", "2c", "1/3", "2/3", 0.25]], "relaxed_in": "revPBE+D3", "starting_structure": "a measured one from the Crystallography Open Database", "before_relaxation": {"space_group": "P6_3/mmc", "cell": {"a": 3.601, "c": 5.694}, "sites": [["Tb", "2c", "1/3", "2/3", 0.25]]}}, "values": {"volume_Å3_per_atom": 30.88, "density_g_per_cm3": 8.55, "formation_energy_eV_per_atom": 0.0, "band_gap_eV": 0.0, "magnetic_order_without_4f_moments": "none"}, "measured": ["Measured at an unlisted temperature: a = 3.601 Å and c = 5.694 Å (Spedding et al., Acta Crystallographica, 1956; COD 9010992). The relaxed volume is 3.4% smaller."], "notes_on_the_results": {"notes": ["Relaxed Tb: space group P6_3/mmc, 2 atoms in the primitive cell, 30.88 Å³ per atom, 8.55 g/cm³", "Neighbours: Tb has 12 Tb (6 at 3.48 and 6 at 3.57 Å) [anticuboctahedron].", "Formation energy: 0.000 eV per atom, from hcp Tb (space group P6_3/mmc).", "Magnetism: no moments. No lower state came from starting with parallel or opposed spins. Tb's 4f moment is left out, since its 4f electrons are held in the core.", "Band gap (revPBE+D3): none, so it is a metal. The density of states at the Fermi level, averaged over about 0.1 eV, is 1.78 per eV per atom."]}, "run_times": {"this_calculation": ["Our DFT code, revPBE+D3 single point, 6 runs: from 2 s (2 atoms, 1,152 k-points, light settings) to 34 s (4 atoms, 576 k-points, spin-polarised, light settings) on 4 vCPUs (Intel Xeon), summing to 90 s.", "Our DFT code, revPBE+D3 relaxation, 2 runs (2 atoms): 12 s (1,764 k-points, 6 steps) and 25 s (4,332 k-points, 5 steps) on 4 vCPUs (Intel Xeon).", "Our DFT code, revPBE+D3 single point with band energies (2 atoms, 847 k-points, bands at 259 k-points): 5 s on 4 vCPUs (Intel Xeon).", "s-dftd3, D3 dispersion energies at several volumes (2 atoms): 1 s on 4 vCPUs (Intel Xeon).", "Together these used 8.9 vCPU-minutes."]}}